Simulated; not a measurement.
{"material": "amorphous Zr₀.₆Al₀.₄O₁.₈ on Ge", "family": "amorphous insulators on silicon, germanium and other cubic channels", "design": {"channel": "Ge", "host": "Zr", "guest": "Al", "share": 0.4, "nitrogen": 0}, "what": "one periodic stack of amorphous Zr₀.₆Al₀.₄O₁.₈ and Ge(001), with two interfaces", "formula": "Al18Zr27Ge88O97", "method": "A stack is periodic, with two abrupt interfaces on Ge(001), and has no native oxide, interlayer, hydrogen or fixed charge. The insulator has just enough extra anions to take the electrons of the faces' cut bonds. The insulator was melted and quenched between the faces by the learned potential PET-MAD, with every mass set to 25 u, under restraints that keep the channel whole, its back bonds free of anions, the anions apart and the film unpolarised. Then r²SCAN relaxed it for up to about eight steps at one k-point, with the channel's inner planes held, and lined up the two sides by the potentials at their atoms. The insulator's edges are medians over 6 cells of the glass alone, which PET-MAD quenched and r²SCAN relaxed. They are from PBE0 with 1/ε∞ of exact exchange, in one snapshot of PET-MAD's zero-point and 300 K vibrations. The channel's edges are HSE06's at r²SCAN's lattice, with the valence edge raised as spin–orbit coupling raises r²SCAN's. The code is our DFT code, but for the channel's lattice and spin–orbit shift and the glass's ε∞, which are VASP's.", "check_against_measurements": {"summary": "This method failed its check, against internal photoemission from one group on 12 channels and photoemission from seven groups on silicon. Between channels, a change in the insulator's conduction edge over the channel's valence edge was 0.68 eV off (root mean square), where 0.5 was allowed and predicting no change gives 0.70. A change of insulator was 0.69 eV off for electrons, against 0.64, and 0.87 for holes, against 0.92. Without silica, both were about twice as far off as predicting no change. Against internal photoemission, the conduction edges of insulators other than silica lay 0.5 eV too low on silicon, on average, and 0.5 eV too high on germanium. Barriers for holes were 0.7 eV too high on average, and Al₂O₃'s and HfO₂'s on silicon 0.9 to 2.3 eV too high. Nine of the alloy channels weren't compared, SiGe among them. The channel's gap, which the barrier for electrons subtracts, is unchecked, as are the density, the permittivity and the bonds.", "properties": {}}, "caveats": ["The potential feels no long-range field, and it sets where the ions near the interface end up, and so the interface's dipole. Melting eight pairs again in r²SCAN moved their mean barriers by up to 0.7 eV, and the standard errors leave that out.", "A stack has a gap if r²SCAN gives it over 0.3 eV at its one k-point. The others are averaged in, and the mean is unsound if they are the majority.", "By our own rule, a cell is partly crystallised if its cations' strongest Bragg peak is over half a perfect crystal's. Glassy ones have 0.15 to 0.4 of it, and some lie between.", "The hybrid's gaps of these glasses can miss those of real films by about 2 eV either way. Silica's is 9.9 eV against a measured 8.9 (Afanas'ev and Stesmans, 2000)."], "this_stack": {"electron_barrier_ev": 2.691, "hole_barrier_ev": 2.772, "r2scan_gap_at_one_k_point_ev": 0.264}, "mean_of_all_stacks": {"electron_barrier_ev": 2.466, "hole_barrier_ev": 2.996, "percent_with_a_gap": 80.0}, "partly_crystallised": false, "strongest_bragg_peak_of_the_cations": 0.267, "mean_atom_of_the_channel_faces": {"bonds_to_insulator_anions": 2.0, "bonds_to_insulator_cations": 0.0, "bonds_along_the_face": 0.0, "share_with_under_four_bonds": 0.062}, "largest_force_left_ev_angstrom": 0.156, "quench_ps": 13.8, "structure_from_learned_potential": {"lattice_angstrom": [[11.361, 0.0, 0.0], [0.0, 11.361, 0.0], [0.0, 0.0, 30.498]], "sites_fractional": [["Ge", 0.974, 0.9784, 0.4683], ["Ge", 0.2855, 0.2849, 0.4626], ["Ge", 0.0121, 0.5187, 0.4549], ["Ge", 0.2211, 0.72, 0.4661], ["Ge", 0.453, 0.976, 0.4665], ["Ge", 0.8206, 0.3075, 0.4778], ["Ge", 0.4839, 0.5193, 0.4734], ["Ge", 0.7508, 0.7788, 0.4596], ["Ge", 0.136, 0.3811, 0.4157], ["Ge", 0.3783, 0.1301, 0.4177], ["Ge", 0.1225, 0.8749, 0.4216], ["Ge", 0.3763, 0.6356, 0.418], ["Ge", 0.6389, 0.3916, 0.4319], ["Ge", 0.8785, 0.139, 0.4241], ["Ge", 0.6199, 0.9055, 0.4185], ["Ge", 0.871, 0.6387, 0.4159], ["Ge", 0.0063, 0.2515, 0.3736], ["Ge", 0.2486, 0.003, 0.3738], ["Ge", 0.0032, 0.7557, 0.3716], ["Ge", 0.2578, 0.5065, 0.3709], ["Ge", 0.5126, 0.2597, 0.3768], ["Ge", 0.7573, 0.0145, 0.3729], ["Ge", 0.5072, 0.7603, 0.3736], ["Ge", 0.7489, 0.502, 0.3746], ["Ge", 0.125, 0.125, 0.3259], ["Ge", 0.375, 0.375, 0.3259], ["Ge", 0.125, 0.625, 0.3259], ["Ge", 0.375, 0.875, 0.3259], ["Ge", 0.625, 0.125, 0.3259], ["Ge", 0.875, 0.375, 0.3259], ["Ge", 0.625, 0.625, 0.3259], ["Ge", 0.875, 0.875, 0.3259], ["Ge", 0.0, 0.0, 0.2794], ["Ge", 0.25, 0.25, 0.2794], ["Ge", 0.0, 0.5, 0.2794], ["Ge", 0.25, 0.75, 0.2794], ["Ge", 0.5, 0.0, 0.2794], ["Ge", 0.75, 0.25, 0.2794], ["Ge", 0.5, 0.5, 0.2794], ["Ge", 0.75, 0.75, 0.2794], ["Ge", 0.125, 0.375, 0.2328], ["Ge", 0.375, 0.125, 0.2328], ["Ge", 0.125, 0.875, 0.2328], ["Ge", 0.375, 0.625, 0.2328], ["Ge", 0.625, 0.375, 0.2328], ["Ge", 0.875, 0.125, 0.2328], ["Ge", 0.625, 0.875, 0.2328], ["Ge", 0.875, 0.625, 0.2328], ["Ge", 0.0, 0.25, 0.1863], ["Ge", 0.25, 0.0, 0.1863], ["Ge", 0.0, 0.75, 0.1863], ["Ge", 0.25, 0.5, 0.1863], ["Ge", 0.5, 0.25, 0.1863], ["Ge", 0.75, 0.0, 0.1863], ["Ge", 0.5, 0.75, 0.1863], ["Ge", 0.75, 0.5, 0.1863], ["Ge", 0.125, 0.125, 0.1397], ["Ge", 0.375, 0.375, 0.1397], ["Ge", 0.125, 0.625, 0.1397], ["Ge", 0.375, 0.875, 0.1397], ["Ge", 0.625, 0.125, 0.1397], ["Ge", 0.875, 0.375, 0.1397], ["Ge", 0.625, 0.625, 0.1397], ["Ge", 0.875, 0.875, 0.1397], ["Ge", 0.0076, 0.9956, 0.0931], ["Ge", 0.2538, 0.2438, 0.0928], ["Ge", 0.0006, 0.5012, 0.0923], ["Ge", 0.2557, 0.7422, 0.09], ["Ge", 0.5052, 0.9963, 0.0928], ["Ge", 0.7583, 0.2397, 0.0926], ["Ge", 0.4992, 0.5035, 0.0928], ["Ge", 0.7467, 0.7481, 0.09], ["Ge", 0.1352, 0.3803, 0.0477], ["Ge", 0.3623, 0.0976, 0.0479], ["Ge", 0.1288, 0.8698, 0.0462], ["Ge", 0.3863, 0.6234, 0.0387], ["Ge", 0.6231, 0.368, 0.0529], ["Ge", 0.8894, 0.1134, 0.0436], ["Ge", 0.6304, 0.8806, 0.0411], ["Ge", 0.8678, 0.6147, 0.0441], ["Ge", 0.0036, 0.2657, 0.0017], ["Ge", 0.2551, 0.9628, 0.9876], ["Ge", 0.985, 0.7558, 0.0036], ["Ge", 0.2878, 0.4596, 0.9944], ["Ge", 0.4918, 0.2366, 0.0123], ["Ge", 0.7884, 0.9727, 0.992], ["Ge", 0.4908, 0.776, 0.9922], ["Ge", 0.7605, 0.4575, 0.0006], ["O", 0.1575, 0.3768, 0.6329], ["Zr", 0.6816, 0.5274, 0.7687], ["Zr", 0.8911, 0.546, 0.5987], ["Zr", 0.2809, 0.2545, 0.9236], ["O", 0.8412, 0.6113, 0.7871], ["O", 0.2685, 0.4952, 0.8374], ["O", 0.7823, 0.0413, 0.9397], ["O", 0.8449, 0.0932, 0.8401], ["Al", 0.3367, 0.826, 0.8329], ["Al", 0.2189, 0.0386, 0.6841], ["O", 0.2899, 0.7598, 0.5148], ["O", 0.9323, 0.3685, 0.6048], ["O", 0.6196, 0.6963, 0.7656], ["O", 0.3071, 0.4626, 0.7483], ["O", 0.6884, 0.7181, 0.8586], ["Al", 0.868, 0.8216, 0.5522], ["O", 0.9039, 0.7334, 0.712], ["O", 0.9852, 0.8678, 0.5834], ["O", 0.6585, 0.2747, 0.878], ["O", 0.1097, 0.6165, 0.4831], ["O", 0.4966, 0.0732, 0.5097], ["O", 0.048, 0.0855, 0.8935], ["O", 0.5475, 0.0658, 0.6146], ["O", 0.4846, 0.544, 0.8895], ["O", 0.265, 0.7074, 0.8038], ["O", 0.242, 0.2483, 0.5146], ["Zr", 0.8635, 0.7385, 0.8361], ["O", 0.5938, 0.9003, 0.7424], ["O", 0.4717, 0.7782, 0.8575], ["Al", 0.891, 0.0421, 0.894], ["O", 0.2894, 0.7234, 0.6123], ["O", 0.2686, 0.9103, 0.7151], ["Al", 0.676, 0.7157, 0.5529], ["O", 0.6788, 0.7771, 0.6776], ["Zr", 0.0191, 0.2019, 0.7441], ["O", 0.083, 0.379, 0.7161], ["Al", 0.3253, 0.5279, 0.891], ["O", 0.036, 0.6719, 0.8584], ["O", 0.1694, 0.1697, 0.7097], ["O", 0.8857, 0.8555, 0.9774], ["O", 0.2579, 0.092, 0.9535], ["O", 0.1883, 0.2919, 0.7838], ["O", 0.1292, 0.709, 0.6763], ["O", 0.7375, 0.496, 0.6322], ["O", 0.0695, 0.0861, 0.7909], ["O", 0.5881, 0.1828, 0.9716], ["Zr", 0.4916, 0.2091, 0.6587], ["Zr", 0.1335, 0.7505, 0.9081], ["O", 0.5911, 0.6884, 0.6005], ["O", 0.4002, 0.3194, 0.8821], ["O", 0.4845, 0.2784, 0.8039], ["Zr", 0.5405, 0.4017, 0.8499], ["O", 0.9422, 0.2346, 0.6822], ["O", 0.8617, 0.3331, 0.9876], ["O", 0.4699, 0.8762, 0.5742], ["O", 0.2152, 0.8838, 0.8625], ["Al", 0.587, 0.2494, 0.7604], ["O", 0.0294, 0.028, 0.5163], ["Al", 0.9295, 0.24, 0.5731], ["O", 0.5324, 0.3855, 0.6518], ["O", 0.3685, 0.0731, 0.6733], ["O", 0.909, 0.8925, 0.8701], ["O", 0.7003, 0.2431, 0.6633], ["Zr", 0.5966, 0.8271, 0.8063], ["Zr", 0.8248, 0.1133, 0.6609], ["O", 0.8918, 0.1094, 0.6013], ["Zr", 0.3185, 0.2133, 0.822], ["Zr", 0.7844, 0.8833, 0.7178], ["Al", 0.5494, 0.739, 0.7132], ["Al", 0.686, 0.6398, 0.6468], ["Al", 0.6834, 0.398, 0.6752], ["O", 0.825, 0.6642, 0.5479], ["O", 0.2787, 0.6696, 0.9044], ["O", 0.8666, 0.8629, 0.4927], ["Al", 0.0263, 0.2507, 0.8975], ["O", 0.298, 0.1087, 0.8748], ["O", 0.4048, 0.6743, 0.732], ["O", 0.8989, 0.9295, 0.6685], ["O", 0.0858, 0.2706, 0.9516], ["O", 0.725, 0.8602, 0.5726], ["O", 0.4804, 0.5829, 0.5256], ["Al", 0.1087, 0.6984, 0.8061], ["O", 0.0406, 0.6411, 0.5943], ["O", 0.2583, 0.4887, 0.5703], ["O", 0.2526, 0.0132, 0.5652], ["O", 0.8812, 0.0445, 0.7403], ["O", 0.6932, 0.4313, 0.9493], ["O", 0.7964, 0.4755, 0.7176], ["Al", 0.3454, 0.5673, 0.7887], ["Zr", 0.0853, 0.0254, 0.5815], ["Zr", 0.9483, 0.5675, 0.728], ["O", 0.2577, 0.4514, 0.9363], ["O", 0.3448, 0.1021, 0.7758], ["O", 0.0083, 0.8107, 0.7935], ["Zr", 0.6016, 0.8943, 0.6258], ["O", 0.3957, 0.3903, 0.4749], ["O", 0.8733, 0.2139, 0.9054], ["Zr", 0.0931, 0.4119, 0.8209], ["O", 0.6924, 0.9946, 0.6723], ["O", 0.5669, 0.7258, 0.9466], ["O", 0.0749, 0.5631, 0.7796], ["O", 0.3819, 0.2232, 0.5976], ["Zr", 0.1784, 0.559, 0.623], ["O", 0.3183, 0.5634, 0.6648], ["O", 0.4978, 0.5237, 0.8], ["O", 0.9259, 0.4257, 0.49], ["O", 0.5984, 0.3867, 0.7322], ["O", 0.3609, 0.3092, 0.6937], ["O", 0.0545, 0.6804, 0.9608], ["O", 0.1242, 0.9804, 0.6444], ["O", 0.7227, 0.2235, 0.7831], ["Zr", 0.2394, 0.3133, 0.5766], ["O", 0.0844, 0.2088, 0.5755], ["Zr", 0.7215, 0.2546, 0.9372], ["O", 0.9516, 0.3229, 0.7874], ["Zr", 0.3972, 0.7151, 0.5628], ["O", 0.4678, 0.8304, 0.6712], ["Al", 0.2316, 0.3275, 0.7261], ["O", 0.4289, 0.8977, 0.7945], ["O", 0.3768, 0.3229, 0.9831], ["O", 0.9853, 0.5196, 0.6625], ["Zr", 0.8137, 0.2765, 0.833], ["Zr", 0.418, 0.0569, 0.5677], ["O", 0.5882, 0.589, 0.691], ["O", 0.3811, 0.8762, 0.9734], ["O", 0.1682, 0.291, 0.8714], ["O", 0.6454, 0.7269, 0.4968], ["Al", 0.0187, 0.3626, 0.6604], ["Al", 0.5553, 0.6862, 0.8919], ["O", 0.8366, 0.694, 0.6313], ["Zr", 0.4312, 0.9986, 0.7342], ["Zr", 0.9408, 0.9812, 0.8013], ["Al", 0.1889, 0.0123, 0.8978], ["O", 0.5367, 0.1462, 0.7224], ["O", 0.7069, 0.4366, 0.8245], ["O", 0.9682, 0.3759, 0.8656], ["O", 0.1563, 0.9064, 0.9424], ["Zr", 0.3024, 0.7518, 0.6829], ["O", 0.8283, 0.2473, 0.5296], ["Zr", 0.4364, 0.4774, 0.6992], ["Zr", 0.9867, 0.7878, 0.6474], ["O", 0.78, 0.8632, 0.793]]}, "structure_after_r2scan": {"lattice_angstrom": [[11.361, 0.0, 0.0], [0.0, 11.361, 0.0], [0.0, 0.0, 30.498]], "sites_fractional": [["Ge", 0.9496, 0.9575, 0.4709], ["Ge", 0.2785, 0.2886, 0.4653], ["Ge", 0.0025, 0.5076, 0.4541], ["Ge", 0.2134, 0.7021, 0.4703], ["Ge", 0.4216, 0.9448, 0.4667], ["Ge", 0.8102, 0.2954, 0.4742], ["Ge", 0.4844, 0.5118, 0.4763], ["Ge", 0.7342, 0.7693, 0.4583], ["Ge", 0.1332, 0.3768, 0.4138], ["Ge", 0.3775, 0.1285, 0.4213], ["Ge", 0.1161, 0.8662, 0.4263], ["Ge", 0.3748, 0.6313, 0.4206], ["Ge", 0.6338, 0.3868, 0.4309], ["Ge", 0.8731, 0.1271, 0.4229], ["Ge", 0.6092, 0.9067, 0.4187], ["Ge", 0.8645, 0.6342, 0.4154], ["Ge", 0.0027, 0.2452, 0.3736], ["Ge", 0.2452, 0.0021, 0.3764], ["Ge", 0.0009, 0.7521, 0.3728], ["Ge", 0.2578, 0.5053, 0.3715], ["Ge", 0.5065, 0.2553, 0.3775], ["Ge", 0.7507, 0.0073, 0.3726], ["Ge", 0.5037, 0.7566, 0.3741], ["Ge", 0.745, 0.498, 0.3739], ["Ge", 0.125, 0.125, 0.3259], ["Ge", 0.375, 0.375, 0.3259], ["Ge", 0.125, 0.625, 0.3259], ["Ge", 0.375, 0.875, 0.3259], ["Ge", 0.625, 0.125, 0.3259], ["Ge", 0.875, 0.375, 0.3259], ["Ge", 0.625, 0.625, 0.3259], ["Ge", 0.875, 0.875, 0.3259], ["Ge", 0.0, 0.0, 0.2794], ["Ge", 0.25, 0.25, 0.2794], ["Ge", 0.0, 0.5, 0.2794], ["Ge", 0.25, 0.75, 0.2794], ["Ge", 0.5, 0.0, 0.2794], ["Ge", 0.75, 0.25, 0.2794], ["Ge", 0.5, 0.5, 0.2794], ["Ge", 0.75, 0.75, 0.2794], ["Ge", 0.125, 0.375, 0.2328], ["Ge", 0.375, 0.125, 0.2328], ["Ge", 0.125, 0.875, 0.2328], ["Ge", 0.375, 0.625, 0.2328], ["Ge", 0.625, 0.375, 0.2328], ["Ge", 0.875, 0.125, 0.2328], ["Ge", 0.625, 0.875, 0.2328], ["Ge", 0.875, 0.625, 0.2328], ["Ge", 0.0, 0.25, 0.1863], ["Ge", 0.25, 0.0, 0.1863], ["Ge", 0.0, 0.75, 0.1863], ["Ge", 0.25, 0.5, 0.1863], ["Ge", 0.5, 0.25, 0.1863], ["Ge", 0.75, 0.0, 0.1863], ["Ge", 0.5, 0.75, 0.1863], ["Ge", 0.75, 0.5, 0.1863], ["Ge", 0.125, 0.125, 0.1397], ["Ge", 0.375, 0.375, 0.1397], ["Ge", 0.125, 0.625, 0.1397], ["Ge", 0.375, 0.875, 0.1397], ["Ge", 0.625, 0.125, 0.1397], ["Ge", 0.875, 0.375, 0.1397], ["Ge", 0.625, 0.625, 0.1397], ["Ge", 0.875, 0.875, 0.1397], ["Ge", 0.0031, 0.9996, 0.0923], ["Ge", 0.2555, 0.2424, 0.093], ["Ge", 0.0025, 0.4979, 0.0931], ["Ge", 0.2547, 0.743, 0.091], ["Ge", 0.5049, 0.9972, 0.0932], ["Ge", 0.7549, 0.2419, 0.0927], ["Ge", 0.4975, 0.5043, 0.0935], ["Ge", 0.7454, 0.748, 0.0918], ["Ge", 0.1305, 0.3725, 0.0471], ["Ge", 0.3601, 0.0949, 0.0474], ["Ge", 0.1298, 0.8726, 0.0471], ["Ge", 0.3784, 0.6193, 0.0389], ["Ge", 0.6186, 0.3696, 0.0529], ["Ge", 0.8758, 0.112, 0.0417], ["Ge", 0.6232, 0.8719, 0.0421], ["Ge", 0.8671, 0.6147, 0.0475], ["Ge", 0.9905, 0.2644, 0.0023], ["Ge", 0.2449, 0.9571, 0.9853], ["Ge", 0.985, 0.7542, 0.0088], ["Ge", 0.2783, 0.4533, 0.9942], ["Ge", 0.4858, 0.2398, 0.0126], ["Ge", 0.7746, 0.9608, 0.9928], ["Ge", 0.4796, 0.7706, 0.993], ["Ge", 0.7565, 0.467, 0.0033], ["O", 0.1163, 0.3641, 0.631], ["Zr", 0.6452, 0.5164, 0.7649], ["Zr", 0.8535, 0.5257, 0.599], ["Zr", 0.2546, 0.2431, 0.9255], ["O", 0.8026, 0.5989, 0.787], ["O", 0.2352, 0.4717, 0.836], ["O", 0.7473, 0.9895, 0.9379], ["O", 0.8165, 0.081, 0.8449], ["Al", 0.2999, 0.7995, 0.8294], ["Al", 0.1798, 0.0091, 0.6837], ["O", 0.2823, 0.717, 0.5212], ["O", 0.8907, 0.3459, 0.606], ["O", 0.5837, 0.6906, 0.7634], ["O", 0.2679, 0.4343, 0.7475], ["O", 0.6513, 0.7003, 0.8582], ["Al", 0.8169, 0.7919, 0.5556], ["O", 0.8626, 0.7327, 0.7135], ["O", 0.9361, 0.8454, 0.5855], ["O", 0.6436, 0.2792, 0.879], ["O", 0.1003, 0.5984, 0.4844], ["O", 0.4485, 0.0285, 0.5146], ["O", 0.0189, 0.0651, 0.8922], ["O", 0.5097, 0.0433, 0.6139], ["O", 0.4505, 0.5316, 0.8874], ["O", 0.2259, 0.6803, 0.8023], ["O", 0.2061, 0.2603, 0.5139], ["Zr", 0.8259, 0.7185, 0.8372], ["O", 0.5732, 0.9205, 0.751], ["O", 0.4355, 0.7697, 0.8578], ["Al", 0.8587, 0.0213, 0.8979], ["O", 0.2355, 0.7153, 0.6193], ["O", 0.2239, 0.8886, 0.7178], ["Al", 0.6178, 0.6752, 0.5486], ["O", 0.6368, 0.7591, 0.6798], ["Zr", 0.9792, 0.1687, 0.7424], ["O", 0.0463, 0.3435, 0.7145], ["Al", 0.2913, 0.5151, 0.8886], ["O", 0.9999, 0.6497, 0.8603], ["O", 0.1324, 0.1376, 0.7102], ["O", 0.8903, 0.8576, 0.9831], ["O", 0.2524, 0.1033, 0.965], ["O", 0.1581, 0.2653, 0.7843], ["O", 0.0792, 0.6818, 0.6818], ["O", 0.6975, 0.4795, 0.6319], ["O", 0.0389, 0.0633, 0.7923], ["O", 0.5885, 0.194, 0.9721], ["Zr", 0.4489, 0.1864, 0.6559], ["Zr", 0.0992, 0.7421, 0.9066], ["O", 0.5478, 0.6653, 0.6042], ["O", 0.3741, 0.3007, 0.8808], ["O", 0.4541, 0.2632, 0.8026], ["Zr", 0.5094, 0.388, 0.8479], ["O", 0.9, 0.2047, 0.6801], ["O", 0.8587, 0.3473, 0.988], ["O", 0.4164, 0.8445, 0.5849], ["O", 0.1766, 0.8661, 0.8557], ["Al", 0.5503, 0.2308, 0.7574], ["O", 0.9908, 0.0199, 0.5187], ["Al", 0.901, 0.2244, 0.571], ["O", 0.4853, 0.3662, 0.6486], ["O", 0.3281, 0.0427, 0.6709], ["O", 0.8878, 0.8722, 0.8719], ["O", 0.6536, 0.2283, 0.6596], ["Zr", 0.5617, 0.8174, 0.8069], ["Zr", 0.7744, 0.0999, 0.6537], ["O", 0.8541, 0.0919, 0.5963], ["Zr", 0.2907, 0.196, 0.8232], ["Zr", 0.7399, 0.8802, 0.7213], ["Al", 0.506, 0.7046, 0.7126], ["Al", 0.6538, 0.6243, 0.6479], ["Al", 0.6346, 0.3819, 0.6716], ["O", 0.7743, 0.6351, 0.5501], ["O", 0.2409, 0.6578, 0.8988], ["O", 0.8411, 0.8426, 0.4961], ["Al", 0.9962, 0.2263, 0.8992], ["O", 0.2689, 0.0935, 0.8785], ["O", 0.3651, 0.6398, 0.7337], ["O", 0.8552, 0.9291, 0.6701], ["O", 0.0672, 0.2586, 0.9511], ["O", 0.6722, 0.8305, 0.5721], ["O", 0.4967, 0.57, 0.5311], ["Al", 0.0707, 0.6706, 0.8075], ["O", 0.0095, 0.5972, 0.5862], ["O", 0.2533, 0.492, 0.5786], ["O", 0.2025, 0.9818, 0.5653], ["O", 0.8496, 0.0207, 0.7465], ["O", 0.6926, 0.4526, 0.9507], ["O", 0.7637, 0.4718, 0.7166], ["Al", 0.3098, 0.5445, 0.7859], ["Zr", 0.0402, 0.0049, 0.5827], ["Zr", 0.9118, 0.5665, 0.7274], ["O", 0.2371, 0.442, 0.937], ["O", 0.3214, 0.0758, 0.7805], ["O", 0.9744, 0.7857, 0.7944], ["Zr", 0.559, 0.868, 0.6263], ["O", 0.3832, 0.3936, 0.4837], ["O", 0.8542, 0.1816, 0.9217], ["Zr", 0.0575, 0.3811, 0.8201], ["O", 0.6492, 0.9786, 0.6725], ["O", 0.5407, 0.7114, 0.946], ["O", 0.0332, 0.5372, 0.7802], ["O", 0.3347, 0.1961, 0.5971], ["Zr", 0.127, 0.5467, 0.6296], ["O", 0.284, 0.548, 0.6646], ["O", 0.4637, 0.5072, 0.798], ["O", 0.916, 0.4104, 0.4871], ["O", 0.5653, 0.3672, 0.7291], ["O", 0.3168, 0.2851, 0.691], ["O", 0.0473, 0.6804, 0.9637], ["O", 0.0797, 0.9442, 0.6464], ["O", 0.6842, 0.1917, 0.779], ["Zr", 0.2096, 0.3053, 0.5778], ["O", 0.0554, 0.1911, 0.5774], ["Zr", 0.7122, 0.2755, 0.9382], ["O", 0.9181, 0.2943, 0.7854], ["Zr", 0.351, 0.6563, 0.5757], ["O", 0.4258, 0.8127, 0.6811], ["Al", 0.193, 0.2975, 0.7259], ["O", 0.3899, 0.8575, 0.7874], ["O", 0.3724, 0.3243, 0.9822], ["O", 0.951, 0.4983, 0.663], ["Zr", 0.7756, 0.253, 0.8266], ["Zr", 0.3703, 0.0163, 0.5718], ["O", 0.5517, 0.5635, 0.6911], ["O", 0.3759, 0.8764, 0.9743], ["O", 0.1372, 0.2737, 0.8716], ["O", 0.6239, 0.7119, 0.491], ["Al", 0.9777, 0.3383, 0.6603], ["Al", 0.5201, 0.6745, 0.8914], ["O", 0.8068, 0.6779, 0.6329], ["Zr", 0.3979, 0.9777, 0.7337], ["Zr", 0.9139, 0.9577, 0.8059], ["Al", 0.1566, 0.9929, 0.8891], ["O", 0.4903, 0.1328, 0.7197], ["O", 0.6714, 0.4125, 0.8165], ["O", 0.9281, 0.3381, 0.8649], ["O", 0.1563, 0.904, 0.9382], ["Zr", 0.2574, 0.7313, 0.688], ["O", 0.8049, 0.238, 0.5263], ["Zr", 0.3934, 0.4514, 0.6982], ["Zr", 0.9463, 0.7916, 0.6525], ["O", 0.7486, 0.8458, 0.7971]]}, "definitions": "The barrier for holes is the channel's valence edge less the insulator's, and that for electrons is the insulator's conduction edge less the channel's. By our own rule, the glass's valence edge passes over one filled level for every 20 anions, which in oxides usually puts it 0.2 to 0.7 eV under the highest, and with nitrogen can put it further. Its conduction edge passes over up to as many empty levels that are spread over fewer than ten atoms.", "run_times": ["r²SCAN and HSE06 on the channel's crystal in our DFT code (8 atoms): 44 s on 16 vCPUs (Intel Xeon).", "melt, quench and vibrations of the glass with PET-MAD, 6 runs (112 atoms): 2,454 to 3,212 s each on 4 vCPUs (AMD EPYC).", "r²SCAN relaxation of the glass in our DFT code, 6 runs (112 atoms): 98 to 473 s each on 16 vCPUs (AMD EPYC, Intel Xeon).", "levels of the glass in our DFT code, once with HSE06 and twice with dielectric-dependent PBE0, 6 runs (112 atoms): 279 to 484 s each on 16 vCPUs (AMD EPYC, Intel Xeon).", "melt and quench of the insulator on the channel with PET-MAD, 10 runs (230 atoms): 677 to 2,663 s each on 16 vCPUs (AMD EPYC, Intel Xeon).", "r²SCAN relaxation of the stack in our DFT code, 10 runs (230 atoms): 258 to 443 s each on 16 vCPUs (AMD EPYC, Intel Xeon)."]}